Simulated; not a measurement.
{"step": "MoCp(CO)(NO)* → Mo(CO)(NO)* + (Cp)*", "abbreviations": {"Cp": "cyclopentadienyl, C5H5"}, "face": "Mo(111)", "about": "Part of a network of reactions for the thermal atomic layer deposition of Mo on itself. The slab was cut from the crystal at rev-vdW-DF2's lattice (a = 3.149 Å), and is 9.7 Å thick, with its lowest 50% of atoms held. In rev-vdW-DF2 its surface energy is 8% above that of the lowest face that was tried, (110). In rev-vdW-DF2's tests of this slab with Cl, CO and an adatom, a finer k-mesh than the energies' moved an energy of adsorption by up to 0.03 eV (1.5%), a wider cell (where the site was the same) by 0.010 eV (0.6%), and more held layers by 0.06 eV (3.7%), where the percentages are of those energies' mean size.", "method": "Plane-wave PAW DFT in our DFT code. rev-vdW-DF2 made the structures and vibrations, from starts that learned potentials proposed, and r²SCAN+rVV10, optB88-vdW and RPBE are single points on those structures. optB88-vdW is close kin to rev-vdW-DF2, so their agreement shows little, and RPBE has no dispersion, so it binds large fragments too weakly. A star marks what is adsorbed. Each fragment is alone in its cell on a clean face, where a film that grows is crowded and rough. Energies are electronic, with no zero-point energy unless they say so. The slab is Mo108, with its lowest 54 atoms held, in a cell of 1.55 nm² by 27.5 Å, with a dipole correction. Its k-mesh is 2×2 shifted for structures and 2×2 shifted for energies, which are extrapolated from a Gaussian smearing of 0.2 eV. Each energy had a search for lower electronic states. rev-vdW-DF2's also tested for a magnet, and the other methods have spin only where it found one. Wavenumbers are with the slab held still, so by the reduced mass the stretch of a bond to one of its atoms is too low, by up to about half where that atom is much the lighter. Reactants and products are each at their lowest found, and apart, from runs that aren't among those timed here. Atoms count as bonded within 1.22 times the sum of their covalent radii plus 0.1 Å, and hollows of different stacking aren't told apart.", "search": "The learned potential PET-MAD began 64 scans, and refined the lowest. Another learned potential climbed from 32 copies of the lowest tops. DFT tried 2 of the lowest paths, and a lower one may exist. Moves between sites and conformers are taken to be faster than the step. One calculator jumped between all these structures, which is the likely cause of any warning on its trajectory's energy.", "known_errors": ["Against 15 barriers of small molecules on Ru, Rh, Ir and NiAl, derived from measurements (three are those of functionals that match molecular beams, one of them RPBE), the mean absolute error was 0.41 eV (46% of the mean size) in rev-vdW-DF2, 0.50 (55%) in r²SCAN+rVV10, 0.35 (39%) in optB88-vdW and 0.16 (18%) in RPBE. On average rev-vdW-DF2 put the 7 from the gas 0.56 eV (77%) too low, the 5 splittings on the surface 0.29 eV (31%) too low and the 3 recombinations 0.28 eV (22%) too high. In rev-vdW-DF2, 29 differences between them of over 0.2 eV (0.87 on average) were 58% off, and 86% had the right sign. So rev-vdW-DF2 missed our pass mark (0.2 eV and 25%, with differences under 50% off and 85% right in sign). RPBE met it. Trends between faces are barely tested. No measured case had a halogen, a precursor or a large ligand, or was on Mo or a silicide.", "In all 26 whole reactions that were checked against tabulated enthalpies (of metal halides, carbonyls and RuO₄), all four methods put the way from the gaseous precursor to the film too far uphill, by a mean 1.6 to 1.9 eV a molecule (47% to 57% of the mean size). Their spread doesn't show this error, and how it's shared among the steps is unknown.", "A random 162 steps were searched again on PET-MAD alone, about three times as hard and from another seed. In rev-vdW-DF2 its top was over 0.1 eV lower (about 14% of a typical barrier) in 24, and that much higher in 11. Only 10 of the lower ones were converged saddles that lead to the products, and those were at most 0.5 eV lower.", "As a test of the program alone, VASP made r²SCAN+rVV10 single points on the same structures for 1099 steps of smaller fragments without spin. Its barriers differed from our DFT code's by a mean 0.004 eV (0.6% of their mean size), and by at most 0.03."], "outcome": "The top is a saddle that was converged on DFT's forces, with a negative curvature along its mode. DFT relaxations from its two sides gave the structures before and after it. Those could stop at 0.05 eV/Å, so either may be a shelf and no true minimum. It's the highest point of a path of several stages, not all of which DFT followed. The reactants are still whole on both sides of this saddle, so it only changes how they're bound. A further search went on from there towards the products, and its top lies 0.17 eV lower in rev-vdW-DF2.", "top_above_the_reactants_eV": {"r²SCAN+rVV10": 1.19, "optB88-vdW": 1.22, "RPBE": 1.51}, "reaction_energy_eV": {"rev-vdW-DF2": -0.04, "r²SCAN+rVV10": -0.09, "optB88-vdW": -0.04, "RPBE": -0.06, "range": "0.05 eV, of values near zero (0.05 eV without RPBE)", "signs": "agree"}, "rates": {"about": "By transition-state theory, at kT/h over the highest in free energy of the top and the two sides, with no tunnelling, diffusion or count of equivalent paths. Where two fragments meet, a constant is per site, and is to be multiplied by both coverages. The adsorbate's atoms vibrate harmonically on a rigid slab, with imaginary modes and those under 50 cm⁻¹ raised to that, which understates the entropy of what is loosely bound.", "°C": [200, 300, 400], "forward": {"rev-vdW-DF2_zero_point_change_to_the_top_eV": -0.14, "rev-vdW-DF2_prefactor_over_the_top_at_300_°C_per_s": "6.9e+12", "log10_rate_constant_per_s": {"rev-vdW-DF2": [1.5, 3.6, 5.0], "r²SCAN+rVV10": [1.6, 3.7, 5.1], "optB88-vdW": [1.3, 3.4, 4.8], "RPBE": [-1.8, 0.8, 2.7], "range": [3.4, 2.9, 2.4], "range_without_RPBE": [0.3, 0.3, 0.3]}}, "backward": {"rev-vdW-DF2_zero_point_change_to_the_top_eV": -0.12, "rev-vdW-DF2_prefactor_over_the_top_at_300_°C_per_s": "2.7e+12", "log10_rate_constant_per_s": {"rev-vdW-DF2": [0.5, 2.6, 4.1], "r²SCAN+rVV10": [0.0, 2.2, 3.8], "optB88-vdW": [0.2, 2.3, 3.9], "RPBE": [-3.1, -0.3, 1.6], "range": [3.6, 2.9, 2.5], "range_without_RPBE": [0.5, 0.4, 0.3]}}}, "in_rev-vdW-DF2": {"apart": {"MoCp(CO)(NO)*": "Mo to 4 Mo; C to 3 Mo; O to 2 Mo; N to 2 Mo; O to 1 Mo", "Mo(CO)(NO)*": "Mo to 7 Mo; C to 2 Mo; O to 2 Mo; N to 2 Mo", "(Cp)*": "C to 1 Mo (×5)"}, "along_the_path": {"before": {"eV_against_the_top_on_the_structures_mesh": -0.72, "parting_Mo1–C6_Å": 2.21, "bonded": "Mo to 7 Mo; C to 1 Mo (×2); C to 2 Mo (×3); H to 1 Mo; O to 2 Mo; N to 2 Mo; O to 1 Mo"}, "top": {"eV_against_the_top_on_the_structures_mesh": 0.0, "parting_Mo1–C6_Å": 2.3, "bonded": "Mo to 7 Mo; C to 1 Mo (×5); O to 2 Mo; N to 2 Mo; O to 1 Mo"}, "after": {"eV_against_the_top_on_the_structures_mesh": -0.51, "parting_Mo1–C6_Å": 2.42, "bonded": "Mo to 7 Mo; C to 1 Mo (×3); C to 2 Mo (×2); O to 2 Mo; N to 2 Mo; O to 1 Mo"}}, "at_the_top": {"bonds_to_the_slab_Å": {"Mo1–Mo(s)": [2.58, 2.69, 2.76, 2.89, 3.04, 3.06, 3.28], "C4–Mo(s)": [2.42], "C6–Mo(s)": [2.52], "C8–Mo(s)": [2.43], "C10–Mo(s)": [2.33], "C12–Mo(s)": [2.22], "O13–Mo(s)": [2.31, 2.5], "N14–Mo(s)": [2.08, 2.17], "O15–Mo(s)": [2.07]}, "own_bonds_Å": {"C2–C4": 1.42, "Mo1–C6": 2.3, "C4–C6": 1.46, "Mo1–H7": 2.17, "C6–C8": 1.47, "C2–C10": 1.42, "C8–C10": 1.47, "Mo1–C12": 1.97, "C12–O13": 1.26, "Mo1–N14": 2.08, "N14–O15": 1.37}, "bader_charge_e": -2.29, "bader_charges_e": {"Mo1": 0.78, "C2": -0.04, "C4": -0.18, "C6": -0.28, "C8": -0.25, "C10": -0.23, "C12": 0.12, "O13": -1.16, "N14": -0.67, "O15": -0.62}, "work_function_eV": {"clean": 4.27, "with_it": 4.21}, "d_band_centre_of_the_bonded_atoms_when_clean_eV": -0.15, "largest_move_of_a_slab_atom_Å": 0.25, "wavenumbers_cm-1": "105i 85 97 110 117 158 171 181 203 214 223 256 264 332 349 412 425 435 505 525 538 653 698 760 785 797 849 874 915 922 967 1002 1022 1037 1178 1241 1280 1342 1363 1373 2711 2874 2967 3068 3114", "structure_Å": "Mo1 0.00 0.00 1.00; C2 -1.33 4.09 2.25; H3 -1.97 4.95 2.44; C4 -1.73 2.73 2.32; H5 -2.66 2.39 2.77; C6 -0.54 1.91 2.16; H7 -0.39 1.04 2.86; C8 0.58 2.80 1.84; H9 1.57 2.61 2.28; C10 0.05 4.16 1.91; H11 0.71 5.01 2.17; C12 -1.64 -1.00 1.45; O13 -2.72 -1.62 1.61; N14 2.05 -0.20 1.28; O15 2.86 0.66 1.98; Mo(s) 0.14 0.29 -1.56; Mo(s) -2.09 -1.01 -0.73; Mo(s) 2.41 -1.02 -0.60; Mo(s) 0.18 2.89 -0.55; Mo(s) 2.43 1.67 0.22; Mo(s) 0.14 -2.53 0.07; Mo(s) -2.10 1.61 0.21; Mo(s) 0.10 5.54 0.04; Mo(s) -4.29 -2.30 0.06"}}, "notes": ["Whatever has over nine atoms other than H is in a wider cell than the rest. Each energy is taken against its own cell's clean slab."], "run_times": ["a search for a fragment's poses with the learned potential PET-MAD (123 atoms): 1,399 s on 16 vCPUs (AMD EPYC).", "a search for a step's saddles with the learned potential PET-MAD, 2 runs (123 atoms): 1,616 to 4,268 s each on 16 vCPUs (AMD EPYC, Intel Xeon).", "rev-vdW-DF2 search for a saddle and its ends in our DFT code, with the learned potential PET-MAD choosing the steps, 2 runs (123 atoms): 3,313 to 15,770 s each on 16 vCPUs (AMD EPYC, Intel Xeon).", "rev-vdW-DF2 relaxation of a slab in our DFT code (108 atoms): 110 s on 16 vCPUs (AMD EPYC).", "rev-vdW-DF2 single point on a slab in our DFT code, with a search for lower electronic states, 3 runs (108 to 123 atoms): 54 to 1,050 s each on 16 vCPUs (AMD EPYC).", "r²SCAN+rVV10 single point on a slab in our DFT code, with a search for lower electronic states, 2 runs (108 to 123 atoms): 330 to 348 s each on 16 vCPUs (AMD EPYC, Intel Xeon).", "optB88-vdW single point on a slab in our DFT code, with a search for lower electronic states, 2 runs (108 to 123 atoms): 64 to 96 s each on 16 vCPUs (AMD EPYC).", "RPBE single point on a slab in our DFT code, with a search for lower electronic states, 2 runs (108 to 123 atoms): 70 to 229 s each on 16 vCPUs (AMD EPYC, Intel Xeon).", "searches for saddles and their ends with a learned potential, and not DFT (123 atoms): 36 s on one shared H100.", "rev-vdW-DF2 force constants of an adsorbate by finite differences in our DFT code, 3 runs (123 atoms): 1,289 to 3,964 s each on 16 vCPUs (AMD EPYC, Intel Xeon)."]}